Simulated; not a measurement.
{"formula": "Ba3V2O8", "space_group": "R-3m", "property": "the phonon spectrum, its stability, and the vibrational entropy and zero-point energy", "method": {"name": "harmonic phonons, starting from the crystal as relaxed in r²SCAN", "program": "dft", "settings": {"functional": "r2SCAN"}, "run_in": "r²SCAN", "as_run": ["Harmonic phonons with r²SCAN, by frozen waves at 4 distinct wavevectors, interpolated by phonopy from a superlattice that is at least 11 Å across. The LO–TO splitting is from Born charges and ε∞ found by perturbation theory with r²SCAN."], "by_quantity": ["standard entropy: r²SCAN, harmonic, at 298 K", "heat capacity: r²SCAN, harmonic, at constant volume, at 298 K", "highest phonon at Γ without LO–TO splitting: r²SCAN, harmonic"], "in_general": "Force constants come from frozen waves, after relaxing the crystal again if the functional is another, and the LO–TO splitting from Born charges. Anharmonicity is left out, so a structure that heat keeps stable can have imaginary modes. Soft modes depend strongly on the cell, and therefore on the functional. Nine in ten simple crystals' entropies lie within 6% of measured ones (76 tests; CRC Handbook; Robie and Hemingway, 1995). The DFT code gives the forces and Born charges. Our own scripts find the force constants and frequencies at the calculated wavevectors. phonopy interpolates between them, and the scripts sum over its modes."}, "notes": ["Harmonic phonons with r²SCAN, by frozen waves at 4 distinct wavevectors, interpolated by phonopy from a superlattice that is at least 11 Å across. The LO–TO splitting is from Born charges and ε∞ found by perturbation theory with r²SCAN.", "Dispersion: every mode's frequency in cm⁻¹ along three lines from Γ, in the reciprocal axes of the conventional cell, up to the wave that doubles the primitive cell. A point with * is interpolated. At ζ = 0 the modes have the field of a long wave along that line."], "values": {"has_no_imaginary_phonon_by_r²SCAN": true, "lowest_optical_phonon_at_Γ_(negative_if_imaginary)_by_r²SCAN_in_cm⁻¹": 41, "highest_phonon_at_Γ_without_the_LO_shift_by_r²SCAN_in_cm⁻¹": 872, "lowest_phonon_among_the_waves_that_double_the_cell_(negative_if_imaginary)_by_r²SCAN_in_cm⁻¹": 29, "most_imaginary_phonon_(negative_or_0_if_there_is_none)_by_r²SCAN_in_cm⁻¹": 0, "top_of_the_phonon_spectrum_by_r²SCAN_in_cm⁻¹": 935, "mean_phonon_frequency_by_r²SCAN_in_cm⁻¹": 331, "ratio_of_the_lowest_phonon_gap's_upper_edge_to_its_lower_(1_if_there_is_no_gap)_by_r²SCAN": 1.36, "zero-point_energy_by_r²SCAN_in_meV_per_atom": 61.5, "vibrational_entropy_at_298_K_by_r²SCAN_in_J/(K·mol_of_atoms)": 25.9, "harmonic_heat_capacity_at_298_K_by_r²SCAN_in_J/(K·mol_of_atoms)": 19.5}, "structure": {"cell": {"a": 5.79, "c": 21.344}, "sites": [["Ba", "3a", 0, 0, 0], ["Ba", "6c", 0, 0, 0.2051], ["V", "6c", 0, 0, 0.4072], ["O", "6c", 0, 0, 0.3276], ["O", "18h", 0.161, 0.839, 0.5657]], "relaxed_in": "r²SCAN", "starting_structure": "a measured one from the Crystallography Open Database"}, "notes_on_the_results": {"notes": ["Stability: no mode is imaginary at the wavevectors that were calculated, and the interpolation finds none between them, though it can miss a weak instability to a uniform strain.", "At Γ the optical modes are at 41 (×2), 95, 102 (×2), 103 (×2), 107, 117, 128 (×2), 136, 162, 166 (×2), 169 (×2), 181, 328 (×2), 346 (×2), 358 (×2), 377, 380 (×2), 420, 794 (×2), 799 (×2), 823, 846, 861 and 872 cm⁻¹. That is without the field of a longitudinal wave, with which the highest is 935 cm⁻¹. No mode elsewhere is higher.", "On the zone's boundary, where a wave doubles the cell, the lowest mode at each point is 29 cm⁻¹ at q = (0, 0, 3/2), 39 cm⁻¹ at q = (0, 1/2, 1) and 40 cm⁻¹ at q = (1/2, 0, 1/2). The softest has 69% of its kinetic energy on Ba and 30% on O, and moves the atoms mostly perpendicular to c. O moves furthest. Here q is in the reciprocal axes of the conventional cell.", "Branches, with each element's share of their kinetic energy: 21 from 0 to 231 cm⁻¹ (45% O, 43% Ba, 13% V); 10 from 315 to 420 cm⁻¹ (87% O, 12% V); 8 from 790 to 935 cm⁻¹ (74% O, 26% V). The widest gap between them spans 370 cm⁻¹. The lowest gap runs from 231 to 315 cm⁻¹, and the frequency of its upper edge is 1.36 times that of its lower edge.", "The mean frequency is 331 cm⁻¹. By element it is 95 for Ba, 426 for V and 395 for O. At 298 K the root-mean-square displacement along one axis, averaged over all directions, is 0.105 Å for Ba, 0.079 Å for V and 0.126 Å for O.", "The zero-point energy is 61.5 meV per atom, and the vibrational free energy, with it, is 20 meV per atom at 298 K, −86 at 600 K and −283 at 1000 K. At 298 K the entropy is 25.9 and the heat capacity at constant volume 19.5 J/(K·mol of atoms), which is 78% of 3R. These leave out anharmonicity and thermal expansion.", "Along (ζ, 0, 0), ζ = 0: 0 (×3), 41, 51, 95, 102 (×2), 103, 107, 117, 128 (×2), 136, 140, 162, 166, 169 (×2), 181, 220, 328 (×2), 346, 347, 358, 361, 377, 380 (×2), 420, 794 (×2), 799, 823, 846, 861, 872, 891; ζ = 3/4*: 37, 53, 58, 61, 73, 92, 96, 106, 106, 109, 121, 132, 140, 144, 144, 164, 166, 169, 175, 189, 209, 326, 330, 345, 350, 353, 370, 375, 379, 394, 405, 790, 802, 803, 825, 842, 855, 860, 912; ζ = 3/2: 39, 61, 65, 72, 77, 89 (×2), 102, 114, 127, 132, 134, 141, 147, 156, 166, 175, 182, 186, 194, 218, 319, 334, 345, 350, 352, 361, 372, 372, 387, 406, 792, 799, 813, 831, 851, 854, 871, 885.", "Along (ζ, ζ, 0), ζ = 0: as above; ζ = 1/3*: 43, 48, 68, 78, 80, 90, 97, 105, 120, 120, 130, 133, 142, 153, 164, 174, 178, 178, 188, 196, 200, 320, 334, 346, 352, 355, 365, 366, 374, 390, 402, 792, 795, 824, 831, 848, 859, 864, 877; ζ = 1/2: 39, 61, 65, 72, 77, 89 (×2), 102, 114, 127, 132, 134, 141, 147, 156, 166, 175, 182, 186, 194, 218, 319, 334, 345, 350, 352, 361, 372, 372, 387, 406, 792, 799, 813, 831, 851, 854, 871, 885.", "Along (0, 0, ζ), ζ = 0: 0 (×3), 41 (×2), 95, 102 (×2), 103 (×2), 107, 117, 128 (×2), 136, 166 (×2), 169 (×2), 181, 231, 328 (×2), 346 (×2), 358 (×2), 380 (×2), 393, 420, 794 (×2), 799 (×2), 846, 857, 861, 935; ζ = 3/4*: 30 (×2), 37 (×2), 63, 89 (×2), 96, 105 (×2), 111, 116, 130 (×2), 136, 165 (×2), 168 (×2), 183, 223, 329 (×2), 349 (×2), 358 (×2), 379 (×2), 398, 419, 792 (×2), 801 (×2), 846, 859, 862, 935; ζ = 3/2: 29 (×2), 57 (×2), 67 (×2), 97, 101, 106 (×2), 115, 115, 127, 132 (×2), 163 (×2), 167 (×2), 188, 213, 330 (×2), 350 (×2), 360 (×2), 378 (×2), 406, 416, 790 (×2), 803 (×2), 849, 854, 865, 935."]}, "run_times": {"this_calculation": ["r²SCAN single point, 13 runs (13 atoms, 4×4×4 k-mesh): 9 to 19 s each on 4 vCPUs (AMD EPYC), summing to 3.6 min.", "r²SCAN single point, 32 runs (26 atoms, 32 k-points): 7 to 26 s each on 16 vCPUs, summing to 5.5 min.", "r²SCAN DFPT permittivity and Born charges with their ground state (13 atoms, 4×4×4 k-mesh, further k-points of its own for the field's response): 6 s on 16 vCPUs (AMD EPYC).", "phonopy, phonon spectrum and thermal properties from given force constants (13 atoms): 3 s on 4 vCPUs (AMD EPYC).", "phonopy, phonon dispersion from given force constants (13 atoms): 1 s on 4 vCPUs (AMD EPYC).", "Together these used 1.7 vCPU-hours."]}}